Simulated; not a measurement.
{"film": "amorphous InGaZnO₄ (cooled at 3 K/ps)", "defect": "one added H", "method": "Plane-wave PAW DFT in VASP 6.6.1, with the potentials In_d, Ga_d_GW, Zn, O and H, at 450 eV, in a periodic amorphous cell of about 72 metal atoms, made self-consistent at the one k-point (¼, ¼, ¼). Each run begins with a rough one in PBEsol, which in a charged cell gives a BRMIX warning, as it starts from neutral atoms. Every run is a single point at a structure that r²SCAN relaxed in our DFT code, in a cell that a learned potential had quenched. A defect's structure is a minimum from a search about one site. It needn't be the lowest there, nor its charge the stable one. The cell has one defect for about 100 O, and a uniform background cancels any charge. Its O are matched to the perfect film's by the least movement, which also names any vacant site, and a distance from the defect is from the nearest of that site and its H. r²SCAN and LAK are meta-GGAs, and HSE06 is a screened hybrid. A quadrupole coupling, as NMR sees it, is C_Q = eQV_zz/h, where V_zz is the largest principal value in size of the electric field gradient at the nucleus, with the atoms at rest and no spin. η is that tensor's asymmetry, from 0 to 1, and near 1 the sign of C_Q means little. Q is 2.85783 for ²H, −25.58 for ¹⁷O, 772 for ¹¹⁵In, 107 for ⁷¹Ga and 122 for ⁶⁷Zn, in mb (Pyykkö, Mol. Phys. 116, 1328, 2018), the last good to 8%. The cores are frozen, so their polarisation is left out. The atoms described are any H, any hydroxyl's O, the nearest metal to any H on metal and, where electrons are trapped, the nearby metal or pair of metals whose spheres gain most s electrons in r²SCAN. Beside an H, those must also match the metals that hold the electrons in our DFT code. If that leaves no O or no metal, the most changed one is added, which is that within 4 Å whose 1s level the defect moves most, up or down. In, Ga and Zn count as bonded to O within 2.65, 2.35 and 2.5 Å, and to H within 2.45, 2.2 and 2.25, and H to O within 1.3.", "film's_making": "The film is modelled by 8 cubic, periodic and stoichiometric cells of 168 atoms, with no surface and no hydrogen of their own. A learned potential cooled each from a melt, at 3 K/ps from 1,900 to 700 K, at no pressure. r²SCAN relaxed the cells to zero pressure, though a cube keeps a shear stress of about 1 GPa, and aged them: it put a vacancy (neutral, and +2) or a proton at each O, or a hydride beside each metal atom, relaxed, undid that and relaxed again, and kept any form that was over 0.04 eV lower with no O–O or metal–metal bond. A wider search can still find lower ones. A sputtered or ALD film isn't made so, and its structure may differ.", "known_errors": "Against PySCF's r²SCAN with all electrons in 11 small molecules, the gradients at In, Ga and Zn were on average 10 to 12% too small with the usual potentials, and 2 to 4% with semicore ones, which free the next s and p shells. With either they were about 4% too small at O, and 3% too large at H. In four cells of amorphous InGaZnO₄, semicore potentials raised In's by 10%, Ga's by 9% and Zn's by 4%. No value here is corrected for that. In five defects' cells with the usual potentials, a cutoff of 600 eV or four k-points moved an element's in r²SCAN by under 1% on average. No larger cell was tried, and no second code has repeated a film.", "lab_check": "Against seven measured couplings of Zn, Ga and O in crystalline oxides and hydroxides, r²SCAN's median miss was 20%, which misses our bar of 15%, LAK's 20% and HSE06's 18%. r²SCAN's were 20 to 26% too small at three Ga, 43% at the one Zn, and up to 17% too large at three O. With semicore potentials, which we tried afterwards, its median miss was 18%. We found none at In or H, or in a film.", "series": "Quadrupole couplings: added H atoms in amorphous InGaZnO₄ (cooled at 3 K/ps)", "cell": {"name": "cell 5, site 112", "atoms_with_no_defect": "In24 Ga24 Zn24 O96", "side_Å": 12.88, "film's_density_g/cm³": 5.88}, "charge": "−1", "hydrogen_is": "a hydroxyl", "atoms_within_4_Å_of_the_defect_or_described_below,_by_their_numbers_in_this_cell,_xyz_in_Å": "H 168: 0.00 0.00 0.00; O 131: -0.73 -0.46 0.44; O 128: 1.27 1.56 -0.81; Zn 48: 0.41 2.36 0.87; Zn 62: -2.03 -1.43 -0.80; Ga 31: -1.57 0.40 2.11; O 108: 0.45 1.03 2.53; Zn 53: -0.39 -2.32 1.46; O 146: 1.70 -1.74 1.72; O 104: -1.08 -0.84 -2.74; Ga 26: 1.96 -0.11 2.55; In 1: -2.18 2.40 -0.05; Zn 68: 0.78 -0.67 -3.09; O 142: 0.56 -3.37 -0.16; O 105: 2.21 -1.58 -2.09; O 99: -1.46 -1.32 2.89; O 112: -3.24 -0.06 -1.36; In 15: 0.27 2.84 -2.18; O 113: -1.78 2.21 -2.23; O 94: -2.41 -2.67 0.70; In 12: 2.57 -2.59 -0.29; O 135: 3.33 0.71 1.69; O 85: -3.43 0.19 1.69; Ga 27: 2.99 2.10 -1.36", "about_this_form": ["Its H is bonded as at charge +1, and metals nearby trap the two further electrons. Except in Ga-rich films with no In, such forms nearly always lie over their site's form at +1 in HSE06, even with the Fermi level at the conduction edge.", "The film doesn't go back once this defect is undone, so its changes include a lasting rearrangement."], "nuclei": [{"nucleus": "²H of atom 168", "is": "a hydroxyl's H", "neighbours_(and_how_many_O_each_metal_has)": "nearest O at 0.972 and 2.17 Å; its O has Zn at 2.04 Å (5 O), Ga at 2.06 Å (5 O), Zn at 2.15 Å (6 O)", "C_Q_MHz": {"r²SCAN": 0.275, "LAK": 0.275, "HSE06": 0.276}, "η": {"r²SCAN": 0.05, "LAK": 0.05, "HSE06": 0.05}}, {"nucleus": "¹⁷O of atom 131", "is": "a hydroxyl's O", "neighbours_(and_how_many_O_each_metal_has)": "Zn at 2.04 Å (5 O), Ga at 2.06 Å (5 O), Zn at 2.15 Å (6 O); H at 0.972 Å", "from_the_defect_Å": 0.97, "in_the_perfect_film": "Ga at 1.83 Å (4 O), Zn at 1.97 Å (4 O), In at 2.02 Å (5 O)", "moved_from_there_Å": 2.18, "in_the_perfect_film_in_r²SCAN": {"C_Q_MHz": 5.22, "η": 0.31}, "C_Q_MHz": {"r²SCAN": -6.57, "LAK": -6.8, "HSE06": -6.62}, "η": {"r²SCAN": 0.61, "LAK": 0.56, "HSE06": 0.62}}, {"nucleus": "¹¹⁵In of atom 1", "is": "a metal with a share of the trapped electrons", "neighbours": "O at 2.08, 2.22 and 2.28 Å; nearest metal Zn at 2.75 Å", "from_the_defect_Å": 3.24, "in_the_perfect_film": "O at 2.02, 2.04, 2.12, 2.20 and 2.26 Å; nearest metal In at 3.05 Å", "moved_from_there_Å": 0.66, "s_electrons_gained_in_r²SCAN": 0.18, "in_the_perfect_film_in_r²SCAN": {"C_Q_MHz": 193, "η": 0.96}, "C_Q_MHz": {"r²SCAN": -440, "LAK": -450, "HSE06": -468}, "η": {"r²SCAN": 0.7, "LAK": 0.67, "HSE06": 0.68}}], "other_atoms_within_4_Å": {"columns": "the atom (and its neighbours), its distance from the defect in Å, C_Q in MHz in the perfect film in r²SCAN, the same here in r²SCAN, LAK and HSE06, and η here in r²SCAN", "rows": ["O 128 (InGaZn) 2.17 4.15 3.75 3.52 3.90 0.69", "Zn 48 (3 O, was 4 O) 2.54 27.9 15.0 15.3 15.4 0.87", "Zn 62 (5 O) 2.61 -20.1 19.8 20.2 -19.8 0.93", "Ga 31 (5 O, was 4 O) 2.66 -15.8 -6.0 -6.2 -6.2 0.23", "O 108 (InGa2Zn, was InGaZn) 2.77 3.58 -2.38 -2.26 -2.45 0.64", "Zn 53 (6 O, was 5 O) 2.77 -17.9 10.0 10.3 10.1 0.77", "O 146 (InGaZn2) 2.98 -2.14 -2.87 -2.69 -3.05 0.42", "O 104 (Ga2Zn2) 3.07 3.42 2.48 2.35 2.55 0.73", "Ga 26 (4 O) 3.22 5.8 8.3 8.2 8.6 0.92", "Zn 68 (4 O) 3.26 27.1 26.4 26.9 26.8 0.52", "O 142 (InGaZn2, was InZn3) 3.42 2.56 -2.17 -2.18 -2.22 0.81", "O 105 (InGaZn) 3.43 4.63 4.91 4.69 5.06 0.27", "O 99 (In2GaZn, was InGaZn) 3.50 2.76 1.32 1.22 1.43 0.47", "O 112 (InGaZn, was In2GaZn) 3.51 2.05 4.69 4.34 4.89 0.79", "In 15 (6 O, was 5 O) 3.60 -144 -148 -147 -155 0.39", "O 113 (In3Ga) 3.61 -2.22 -2.15 -2.02 -2.30 0.70", "O 94 (In2Zn2) 3.66 3.20 3.06 2.87 3.22 0.43", "In 12 (6 O, was 5 O) 3.66 -299 234 231 246 0.65", "O 135 (InGaZn) 3.80 3.77 4.47 4.13 4.67 0.25", "O 85 (In2GaZn) 3.83 -3.53 3.67 3.46 3.86 0.94", "Ga 27 (4 O) 3.90 16.3 16.1 16.2 16.8 0.64"]}, "run_times": ["r²SCAN ground state, with core levels and field gradients, in VASP, 2 runs (168 to 169 atoms): 672 to 863 s each on 16 vCPUs (AMD EPYC, Intel Xeon).", "LAK ground state, with core levels and field gradients, in VASP (169 atoms): 1,027 s on 16 vCPUs (AMD EPYC).", "HSE06 ground state, with core levels and field gradients, in VASP (169 atoms): 3,849 s on 16 vCPUs (AMD EPYC)."]}